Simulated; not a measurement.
{"formula": "Sr3YMg4", "space_group": "P4/mmm", "property": "optical response and colour of a metal", "method": {"name": "r²SCAN", "program": "dft", "known_error": "In our tests on 21 metals, its reflectance near 633 nm missed the measured one by 4 percentage points in the median, but by 19 to 28 in copper, TiN and AuAl₂, and in an earlier test by 38 in VN."}, "notes": ["The spectrum is that of independent particles, without local fields or spin–orbit coupling. The free electrons' damping isn't calculated, but taken as 0.1 eV. The transitions between bands are smeared by 0.1 eV, and their lifetimes, which would smooth peaks and dips, are left out.", "A reflectance is a flat surface's at normal incidence, and the colour is that of its mirror reflection in daylight. They and ε are means over polarisations. The film is free-standing and has that mean ε, and the sunlight is AM1.5G. The sphere is far smaller than the wavelength, and a value for a range is a mean over photon energy. The dip is the lowest clear local minimum from 390 to 750 nm, and its place is only rough.", "These are the figures of the magnetic order that is given, and can change much with that order. The plasma energy and colour can be far off if the moments are false.", "The lowest plasmon is taken as the first energy at which ε₁ rises through zero with an ε₂ under 2, or under 5 if that zero is sharp. The strongest peak of energy loss can lie far higher. Over 8 eV ε₁ often grazes zero, so the plasmon can be many eV wide, and another zero could have counted. Its energy hasn't been tested against measurement."], "caution": "The crystal's structure or ground state is in some doubt; see the notes after the results.", "values": {"unscreened_plasma_energy_of_free_electrons_eV": 3.53, "least_unscreened_plasma_energy_over_polarisations_eV": 2.91, "polarisation_of_plasmon_and_onset": "across c", "lowest_plasmon_eV": 9.61, "interband_onset_eV": null, "reflectance_percent": {"450 nm": 54, "550 nm": 52, "633 nm": 51, "650 nm": 52}, "permittivity_at_633_nm": {"ε1": -3.5, "ε2": 10}, "dip_in_reflectance": {"wavelength_nm": 600, "reflectance_percent": 50}, "interband_ε2": {"0.5 eV": 75, "0.75 eV": 32, "1 eV": 17, "1.25 eV": 13, "1.5 eV": 10, "2 eV": 10, "3 eV": 6.2, "5 eV": 2.3}, "plasmonic_quality_−ε1/ε2_at_633_nm": 0.35, "colour_CIELAB": {"L*": 77, "a*": -1, "b*": -2, "C*": 2}, "sunlight_absorbed_by_an_opaque_piece_percent": 38, "daylight_through_a_10_nm_film_percent": 38, "width_of_hyperbolic_range_eV": 0.0, "absorption_of_a_small_sphere_in_water_um2_per_um3": {"400 to 700 nm": 30, "700 to 1350 nm": 9.4}, "mean_interband_ε2_from_800_to_2500_nm": 24}, "structure": {"cell": {"a": 4.054, "c": 16.708}, "sites": [["Sr", "1a", 0, 0, 0], ["Sr", "2g", 0, 0, 0.2632], ["Y", "1b", 0, 0, 0.5], ["Mg", "2h", 0.5, 0.5, 0.1298], ["Mg", "2h", 0.5, 0.5, 0.3978]], "relaxed_in": "r²SCAN", "starting_structure": "a calculated one from the Alexandria database"}, "ground_state": {"method": "r²SCAN", "program": "dft", "energy_above_hull_meV_per_atom": 41, "magnetic_order": "ferromagnetic", "kind_of_order_is_decided_in_this_method": false}, "notes_on_the_results": {"notes": ["The free electrons' plasma energy is 3.53 eV (3.8 across c and 2.9 along c). The plasmon is given for light polarised across c, where the crystal conducts best. With the transitions between bands, the lowest plasmon lies at 9.61 eV, where that polarisation's ε₁ rises through zero and ε₂, with the free electrons' part, is 0.20.", "For light polarised across c, the ε₂ of the transitions between bands is already over 1 at 0.3 eV, the lowest energy that is looked at, so no onset is given. A clear window, in which it stays under 1 just above the plasmon, is looked for only where the plasmon lies under 5 eV.", "Between 0.5 and 5 eV, a small sphere of it in water absorbs with its most prominent peak at 4.43 eV, where its cross-section for each volume is 156 μm² per μm³ and ε is −2.6 + 2.3i. The sphere's plasmon needs ε₁ near −3.5 and a small ε₂.", "The remaining notes are on the crystal's structure and ground state.", "The magnetic order is undecided, since a rougher run with opposed spins, which are slight within the atomic spheres, ended near or below parallel spins and wasn't followed up. DFT often gives a metal weak moments that the real one lacks, so this one's may not be real."]}, "run_times": {"this_property": ["r²SCAN single point with independent-particle optics (8 atoms, 324 k-points, 162-point k-mesh for the optics, 138 bands, k·p interpolation between the k-points, spin-polarised): 4.0 min on 4 vCPUs (Intel Xeon)."]}}